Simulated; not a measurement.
{"formula": "ScRhSi", "space_group": "Pnma", "property": "relaxed structure and formation energy", "method": {"name": "r²SCAN", "program": "dft", "known_error": "On alloys and other crystals with few anions or none in our tests, it missed measured formation enthalpies by 0.05 eV per atom and volumes by 1.5% on average."}, "notes": ["A learned potential took the relaxation's first steps, and DFT finished it. No distortion of lower symmetry was looked for, except any that an order of spins or orbitals brings, so the crystal may be unstable against one.", "The hull is built from a list of measured and predicted phases of these elements, in the same method. Most of those were relaxed by a learned potential and then loosely by DFT, which in a few left the potential's cell as it was.", "In our tests the cohesive energies of 22 transition metals missed by 0.4 eV per atom on average, and a compound carries its elements' errors in proportion.", "The states at the Fermi level are averaged over about 0.1 eV.", "The formation energy is relative to hcp Sc (ferromagnetic in r²SCAN, unlike the real metal; the moments lower it by about 40 meV per atom), fcc Rh and diamond Si."], "caution": "Some of these results are doubtful; see the notes after them.", "structure": {"cell": {"a": 6.513, "b": 4.059, "c": 7.22}, "sites": [["Sc", "4c", 0.0074, 0.25, 0.1905], ["Rh", "4c", 0.1558, 0.25, 0.5636], ["Si", "4c", 0.2872, 0.25, 0.8865]], "relaxed_in": "r²SCAN", "before_relaxation": {"source": "a calculated one from the Materials Project", "space_group": "Pnma", "cell": {"a": 6.519, "b": 4.068, "c": 7.221}, "sites": [["Sc", "4c", 0.0074, 0.25, 0.1904], ["Rh", "4c", 0.1562, 0.25, 0.5632], ["Si", "4c", 0.2879, 0.25, 0.8861]]}}, "values": {"formation_energy_eV_per_atom": -1.174, "energy_above_hull_meV_per_atom": 0, "cohesive_energy_eV_per_atom": 5.89, "band_gap_eV": 0.0, "states_at_fermi_level_per_eV_per_atom": 0.35, "unenhanced_sommerfeld_coefficient_mJ_per_K2_per_mol_of_atoms": 0.82, "density_g_per_cm3": 6.12, "volume_Å3_per_atom": 15.91, "magnetic_order": "none", "dimensions_of_bonding": 3, "is_polar": false, "nearest_neighbours_Å": {"Rh–Si": 2.43, "Sc–Si": 2.81}, "neighbours": {"Sc": "5 Si (2 at 2.81 and 3 at 2.85 Å), 6 Rh at 2.86 to 3.13 Å and 4 Sc (2 at 3.37 and 2 at 3.42 Å) [1 more Si at 3.37 Å]", "Rh": "4 Si (3 at 2.43 and 1 at 2.48 Å), 6 Sc at 2.86 to 3.13 Å and 2 Rh at 3.01 Å", "Si": "4 Rh (3 at 2.43 and 1 at 2.48 Å) and 5 Sc (2 at 2.81 and 3 at 2.85 Å)"}, "shortest_distances_of_other_pairs_Å": {"Si–Si": 3.81}, "lowest_mixture_of_other_formulas": [{"formula": "Sc3Rh2Si3", "space_group": "Cmcm", "share_of_atoms": 0.533, "formation_energy_eV_per_atom": -1.087, "structure_is_by_analogy": true}, {"formula": "Sc4Rh7Si6", "space_group": "Im-3m", "share_of_atoms": 0.378, "formation_energy_eV_per_atom": -1.115, "structure_is_by_analogy": true}, {"formula": "ScRh", "space_group": "Pm-3m", "share_of_atoms": 0.089, "formation_energy_eV_per_atom": -1.075, "structure_is_from": "the Materials Project"}], "energy_above_that_mixture_meV_per_atom": -78}, "notes_on_the_results": {"notes": ["Learned potentials relaxed some other structures of this formula and put them higher, and DFT didn't calculate them, so one may still be lower. The nearest is in space group P-62m, and is estimated to lie about 30 meV per atom higher.", "The relaxed crystal is itself among the listed phases, one from the Materials Project, and the Materials Project or the COD lists a sample in its space group.", "No lower state came from starting with parallel spins."]}, "run_times": {"relaxation_and_ground_state": ["r²SCAN single point, 5 runs (12 atoms): from 15 s (54 k-points, spin-polarised) to 72 s (168 k-points, spin-polarised, light settings) on 4 vCPUs (AMD EPYC), summing to 2.6 min.", "r²SCAN relaxation (12 atoms, 224 k-points, 5 steps): 15 s on 16 vCPUs (AMD EPYC).", "r²SCAN single point with band energies (12 atoms, 224 k-points, bands at 220 k-points): 20 s on 16 vCPUs (Intel Xeon).", "Together these used 20 vCPU-minutes."]}}